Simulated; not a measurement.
{"material": "RhSi on AlGaN₂(0001)", "family": "contacts to nitride semiconductors", "design": {"semiconductor": "AlGaN2", "face": "(0001)", "contact": "RhSi"}, "name": "RhSi on AlGaN₂(0001)", "semiconductor": "AlGaN2", "semiconductor_face": "(0001)", "contact": "RhSi", "contact_structure": "FeSi type", "contact_space_group": "P2_13", "spin": "none, so any magnetic order is left out", "terminating_element": null, "segregated_element": null, "method": "Periodic cells of alternating semiconductor and contact, each with two interfaces and its own orientation of the contact, which takes the strain. The learned potential PET-MAD chose each cell's endings and arrangement. Our DFT code then relaxed all but the semiconductor's middle in r²SCAN (with that build's own PAW datasets, at 510 eV). That build's own runs of the bulk crystals set its energies and levels against tables of the crystals' lattices, energies of formation and HSE06 band edges. Those tables and the comparison with measurements were made beforehand, with older builds of our DFT code. A barrier joins r²SCAN's Fermi level to the bulk's HSE06 band edges through the electrostatic potential in that middle, with spin–orbit coupling in the valence edge. It is the named face's, and the interface energy is the mean of that face's and the opposite one's. The interface energy is against the bulk semiconductor and the strained contact, whose strain energy is the learned potential's, at the chemical potentials given, which are in the middle of any range that is left free, and against the pure element for any added atoms. That with no reservoir has each cell at the potentials that favour it least, of those that the two crystals allow with the difference between the two mixed elements held as given. A relaxation has settled once its forces are under 0.12 eV/Å and the next step promises under 0.03 eV, or once they are under 0.35 eV/Å and two steps have gained under 0.03 eV.", "check_against_measurements": {"summary": "This method failed its comparison with measurements on such contacts. Against published electron barriers of 13 contacts on GaN and AlN, it was 1.16 eV off (root mean square), though studies of n-type and p-type layers differ by more than that among themselves. Within one study, the difference between two contacts was 1.00 eV off, which is worse than the 0.42 eV of predicting none. AlGaN₂, BN, most compounds and interface energies are unchecked. That comparison came before the search was made to favour stoichiometric faces, and a rerun of most of its cases was still worse than predicting none. The calculated gaps of GaN and AlN are 3.15 and 5.61 eV, against a measured 3.43 (Liu et al., MRS Proceedings) and 6.02 (Physical Review B 82, 075208, 2010). So these values are this method's, and aren't known to be a real contact's.", "properties": {}}, "notes": ["with one cell, the barrier is that of the arrangement found, and another search could give a different one", "across this face the ordered alloy is a stack of pure planes, and each face is tried with only three of its four endings, so which parent compound's layer the contact meets, and a surplus of up to a plane, needn't be a preference", "on this polar face the barrier is rough, as the potential's slope in the semiconductor's middle is followed in a straight line to the face", "every interface is clean and at 0 K; the search lets the outer 3 to 4 Å of each crystal mix, which for a reactive metal can take up most or all of the contact, as that may be only 11 Å thick", "the search is short and can miss the lowest arrangement, and the barriers have no image lowering or band bending", "the k-mesh is shifted to leave out the zone's centre, so states at a band's very edge aren't sampled; a negative barrier means that the Fermi level lies in the band, and its size is rough", "VASP supplied the band edges' small steps from the k-mesh to the true extrema, and the spin–orbit shift", "the two mixed elements' chemical potentials differ as the energies of formation of AlN and GaN do, or as nearly as the contact allows", "in choosing the cells, any more or less N than a stoichiometric face has was priced at whichever end of the semiconductor's range of chemical potentials favours it least", "AlGaN₂ is an ordered crystal, which stands for the alloy with equal parts", "the search could add or remove outer atoms, so the element that meets the contact needn't be the one that usually ends this face"], "electron_barrier_eV": 1.43, "hole_barrier_eV": 2.75, "hse06_band_gap_eV": 4.18, "interface_energy_J_per_m2": 1.27, "interface_energy_with_no_reservoir_J_per_m2": 1.95, "values_are": "means over the cells", "cells_without_a_result": 0, "barrier_standard_error_eV": 0.27, "barrier_standard_error_is": "from the 0.27 eV by which such a contact's cells usually scatter", "chemical_potentials_against_the_elements_eV": {"Al": -2.6, "Ga": -0.65, "N": -0.65, "Rh": -0.81, "Si": -0.81}, "cells": [{"contact_face": "(111)", "contact_strains_percent": [-5.0, -5.0], "area_angstrom2": 34.3, "formula": "Al16Ga20N38Rh17Si19", "electron_barrier_eV": 1.43, "hole_barrier_eV": 2.75, "interface_energy_J_per_m2": 1.27, "rough_electron_barrier_at_the_opposite_face_eV": -0.19, "k_mesh": [6, 6, 1], "largest_force_eV_per_angstrom": 0.106, "relaxation_settled": true, "thickest_mixed_layer_angstrom": 0.3, "contact_atoms": 36, "contact_atoms_over_3.6_angstrom_from_the_semiconductors": 22, "structure_from_the_learned_potential": {"lattice_angstrom": [[6.291, -0.0, 0.0], [-3.145, 5.448, 0.0], [1.408, 2.729, 37.461]], "species": ["Si", "Si", "Si", "Rh", "Rh", "Rh", "Rh", "N", "N", "Si", "Si", "Si", "Si", "N", "N", "N", "N", "Ga", "Ga", "Ga", "Ga", "N", "N", "N", "N", "Al", "Al", "Al", "Al", "N", "N", "N", "N", "Ga", "Ga", "Ga", "Ga", "N", "N", "N", "N", "Al", "Al", "Al", "Al", "N", "N", "N", "N", "Ga", "Ga", "Ga", "Ga", "N", "N", "N", "N", "Al", "Al", "Al", "Al", "N", "N", "N", "N", "Ga", "Ga", "Ga", "Ga", "N", "N", "N", "N", "Al", "Al", "Al", "Al", "N", "N", "N", "N", "Ga", "Ga", "Ga", "Ga", "Rh", "Si", "Si", "Si", "Rh", "Rh", "Rh", "Si", "Rh", "Si", "Si", "Si", "Rh", "Rh", "Rh", "Si", "Rh", "Si", "Si", "Si", "Rh", "Rh", "Rh", "Si", "Rh"], "cartesian_positions_angstrom": [[2.252, 4.881, -15.67], [-0.509, 2.182, -15.636], [3.29, 1.247, -15.599], [0.095, 4.317, -14.871], [1.007, 0.505, -14.871], [4.722, 0.951, -13.695], [3.124, 3.558, -13.685], [1.532, 0.887, -12.658], [0.018, 3.666, -12.642], [3.113, 0.017, -12.377], [1.533, 2.687, -12.37], [-1.476, 2.779, -12.362], [-3.108, 5.44, -12.354], [1.578, 2.72, -10.571], [4.719, 2.729, -10.564], [3.146, 0.019, -10.563], [3.13, 5.423, -10.55], [1.556, 4.534, -9.853], [0.001, 1.806, -9.848], [3.149, 1.823, -9.851], [-1.566, 4.546, -9.839], [1.569, 4.537, -7.923], [0.001, 1.813, -7.924], [3.147, 1.819, -7.922], [-1.571, 4.54, -7.917], [3.142, 5.445, -7.305], [4.719, 2.723, -7.302], [1.573, 2.724, -7.303], [3.147, 0.002, -7.302], [-0.002, 0.0, -5.44], [-1.573, 2.725, -5.438], [3.144, 0.002, -5.438], [1.571, 2.724, -5.439], [1.571, 4.541, -4.745], [3.145, 1.818, -4.744], [-1.574, 4.541, -4.745], [-0.001, 1.816, -4.744], [1.573, 4.54, -2.798], [3.145, 1.816, -2.798], [-1.573, 4.54, -2.798], [0.0, 1.816, -2.798], [0.0, 0.0, -2.226], [-1.573, 2.724, -2.226], [3.145, -0.0, -2.226], [1.573, 2.724, -2.226], [0.0, 0.0, -0.334], [-1.573, 2.724, -0.334], [3.145, -0.0, -0.334], [1.573, 2.724, -0.334], [1.573, 4.54, 0.334], [3.145, 1.816, 0.334], [-1.573, 4.54, 0.334], [0.0, 1.816, 0.334], [1.573, 4.54, 2.3], [3.145, 1.816, 2.3], [-1.573, 4.54, 2.3], [0.0, 1.816, 2.3], [0.0, 0.0, 2.872], [-1.573, 2.724, 2.872], [3.145, -0.0, 2.872], [1.573, 2.724, 2.872], [-0.001, 0.001, 4.774], [-1.578, 2.721, 4.776], [3.144, 0.007, 4.776], [1.577, 2.723, 4.775], [1.568, 4.54, 5.413], [3.145, 1.817, 5.435], [-1.571, 4.538, 5.413], [0.0, 1.821, 5.413], [0.004, 1.825, 7.387], [1.565, 4.539, 7.387], [-1.566, 4.533, 7.387], [3.146, 1.816, 7.458], [0.001, 0.001, 7.903], [1.555, 2.741, 7.957], [-0.004, 5.424, 7.956], [-1.549, 2.732, 7.957], [-0.001, 0.001, 9.764], [-0.018, 5.422, 9.901], [1.556, 2.754, 9.903], [-1.542, 2.723, 9.902], [3.143, 1.817, 10.273], [1.6, 4.579, 10.596], [-1.619, 4.548, 10.596], [0.015, 1.774, 10.598], [6.291, -0.005, 12.542], [0.948, 4.851, 13.233], [-1.536, 3.842, 13.234], [0.583, 2.188, 13.237], [4.732, 1.649, 14.183], [2.488, 3.269, 14.183], [2.206, 0.516, 14.199], [6.286, -0.005, 15.059], [-0.002, 3.626, 15.413], [1.603, 2.036, 16.097], [4.11, 3.03, 16.094], [3.717, 0.362, 16.102], [-1.579, 5.26, 17.052], [2.21, 4.178, 17.032], [-0.628, 1.438, 17.035], [-0.0, 3.618, 17.947], [3.141, 1.812, 18.155], [3.72, 3.999, 18.98], [4.746, 0.233, 18.96], [0.966, 1.229, 18.983], [1.57, 3.446, 19.855], [-0.982, 2.384, 19.874], [-0.603, 5.109, 19.887], [3.126, 1.783, 20.808], [6.325, 0.032, 20.979]]}, "structure_relaxed_in_r2scan": {"lattice_angstrom": [[6.291, 0.0, 0.0], [-3.145, 5.448, 0.0], [1.339, 2.761, 37.536]], "species": ["Si", "Si", "Si", "Rh", "Rh", "Rh", "Rh", "N", "N", "Si", "Si", "Si", "Si", "N", "N", "N", "N", "Ga", "Ga", "Ga", "Ga", "N", "N", "N", "N", "Al", "Al", "Al", "Al", "N", "N", "N", "N", "Ga", "Ga", "Ga", "Ga", "N", "N", "N", "N", "Al", "Al", "Al", "Al", "N", "N", "N", "N", "Ga", "Ga", "Ga", "Ga", "N", "N", "N", "N", "Al", "Al", "Al", "Al", "N", "N", "N", "N", "Ga", "Ga", "Ga", "Ga", "N", "N", "N", "N", "Al", "Al", "Al", "Al", "N", "N", "N", "N", "Ga", "Ga", "Ga", "Ga", "Rh", "Si", "Si", "Si", "Rh", "Rh", "Rh", "Si", "Rh", "Si", "Si", "Si", "Rh", "Rh", "Rh", "Si", "Rh", "Si", "Si", "Si", "Rh", "Rh", "Rh", "Si", "Rh"], "cartesian_positions_angstrom": [[2.318, 4.892, -15.666], [-0.45, 2.194, -15.62], [3.345, 1.224, -15.594], [0.178, 4.324, -14.851], [1.056, 0.495, -14.828], [4.77, 0.938, -13.657], [3.075, 3.602, -13.658], [1.56, 0.88, -12.594], [0.003, 3.666, -12.608], [3.134, 0.011, -12.373], [1.52, 2.687, -12.364], [-1.51, 2.782, -12.376], [-3.092, 5.45, -12.323], [1.562, 2.72, -10.532], [4.71, 2.737, -10.53], [3.149, 0.017, -10.521], [3.135, 5.429, -10.5], [1.556, 4.534, -9.856], [-0.016, 1.811, -9.853], [3.142, 1.826, -9.862], [-1.565, 4.545, -9.84], [1.566, 4.538, -7.902], [-0.006, 1.816, -7.902], [3.142, 1.821, -7.904], [-1.573, 4.542, -7.892], [3.14, 5.447, -7.313], [4.714, 2.725, -7.31], [1.568, 2.724, -7.312], [3.144, 0.004, -7.311], [-0.003, 0.0, -5.429], [-1.575, 2.725, -5.426], [3.144, 0.002, -5.427], [1.57, 2.724, -5.428], [1.57, 4.54, -4.752], [3.143, 1.817, -4.752], [-1.574, 4.541, -4.753], [-0.002, 1.816, -4.752], [1.573, 4.54, -2.798], [3.145, 1.816, -2.798], [-1.573, 4.54, -2.798], [0.0, 1.816, -2.798], [0.0, 0.0, -2.226], [-1.573, 2.724, -2.226], [3.145, 0.0, -2.226], [1.573, 2.724, -2.226], [0.0, 0.0, -0.334], [-1.573, 2.724, -0.334], [3.145, 0.0, -0.334], [1.573, 2.724, -0.334], [1.573, 4.54, 0.334], [3.145, 1.816, 0.334], [-1.573, 4.54, 0.334], [0.0, 1.816, 0.334], [1.573, 4.54, 2.3], [3.145, 1.816, 2.3], [-1.573, 4.54, 2.3], [0.0, 1.816, 2.3], [0.0, 0.0, 2.872], [-1.573, 2.724, 2.872], [3.145, 0.0, 2.872], [1.573, 2.724, 2.872], [0.0, -0.001, 4.764], [-1.578, 2.718, 4.758], [3.145, 0.006, 4.758], [1.58, 2.721, 4.758], [1.565, 4.536, 5.423], [3.146, 1.815, 5.451], [-1.566, 4.533, 5.423], [0.002, 1.823, 5.423], [0.006, 1.829, 7.372], [1.558, 4.535, 7.372], [-1.561, 4.526, 7.371], [3.146, 1.814, 7.433], [0.002, -0.002, 7.901], [1.559, 2.738, 7.991], [-0.006, 5.425, 7.99], [-1.55, 2.726, 7.99], [0.003, -0.003, 9.722], [-0.023, 5.419, 9.911], [1.564, 2.756, 9.912], [-1.538, 2.711, 9.91], [3.146, 1.813, 10.328], [1.626, 4.599, 10.633], [-1.647, 4.549, 10.632], [0.027, 1.74, 10.633], [6.29, 0.003, 12.611], [0.943, 4.813, 13.222], [-1.494, 3.86, 13.214], [0.552, 2.229, 13.224], [4.73, 1.677, 14.218], [2.482, 3.258, 14.215], [2.231, 0.513, 14.22], [6.292, -0.006, 15.113], [-0.004, 3.628, 15.466], [1.617, 2.038, 16.136], [4.096, 3.03, 16.142], [3.71, 0.387, 16.135], [-1.58, 5.251, 17.118], [2.18, 4.201, 17.102], [-0.609, 1.457, 17.095], [-0.007, 3.626, 18.02], [3.145, 1.82, 18.204], [3.709, 4.002, 19.04], [4.738, 0.248, 19.036], [0.976, 1.236, 19.05], [1.567, 3.468, 19.962], [-0.968, 2.386, 19.959], [-0.63, 5.103, 19.978], [3.124, 1.787, 20.899], [6.32, 0.056, 21.08]]}}], "notes_on_the_results": {"notes": ["the search could add or remove atoms at the chemical potentials given, as if from a reservoir, and the interface energy includes what that gained; had the two crystals been their only source, with pure elements left over or the alloy's proportions shifted, the same cells would give 1.95 J/m², or less if those elements reacted in turn"]}, "run_times": ["structure search with the learned potential PET-MAD, 2 runs (105 to 110 atoms): 390 to 772 s each on 16 vCPUs (AMD EPYC, Intel Xeon).", "r²SCAN relaxation of a contact's cell in our DFT code (110 atoms): 614 s on 16 vCPUs (Intel Xeon).", "r²SCAN single point of a contact's cell in our DFT code (110 atoms): 186 s on 16 vCPUs (Intel Xeon).", "r²SCAN single point of the bulk semiconductor in our DFT code (4 atoms): 4 s on 16 vCPUs (AMD EPYC).", "r²SCAN single points of the bulk references in our DFT code, 3 runs (1 to 8 atoms): 5 to 13 s each on 8 vCPUs (AMD EPYC, Intel Xeon).", "r²SCAN single points of the bulk references in our DFT code, 4 runs (1 to 4 atoms): 4 to 7 s each on 16 vCPUs (AMD EPYC)."]}